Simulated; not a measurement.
{"material": "amorphous B₀.₆Ba₀.₄O₁.₁₁N₀.₁₂ on Si", "family": "amorphous insulators on silicon, germanium and other cubic channels", "design": {"channel": "Si", "host": "B", "guest": "Ba", "share": 0.4, "nitrogen": 0.1}, "what": "one cell of amorphous B₀.₆Ba₀.₄O₁.₁₁N₀.₁₂", "formula": "Ba20B30N6O56", "method": "Quenched from the melt with the learned potential PET-MAD, which also gave the vibrations, and relaxed with its cell in r²SCAN (our DFT code). The gap with vibrations is from one snapshot, so its difference from the gap at rest is noisy. A gap is at Γ. It passes over one filled level for every 20 anions, and up to as many empty ones that are spread over fewer than ten atoms. The optical permittivity is from r²SCAN in VASP.", "check_against_measurements": {"summary": "This method failed its check, against internal photoemission from one group on 12 channels and photoemission from seven groups on silicon. Between channels, a change in the insulator's conduction edge over the channel's valence edge was 0.68 eV off (root mean square), where 0.5 was allowed and predicting no change gives 0.70. A change of insulator was 0.69 eV off for electrons, against 0.64, and 0.87 for holes, against 0.92. Without silica, both were about twice as far off as predicting no change. Against internal photoemission, the conduction edges of insulators other than silica lay 0.5 eV too low on silicon, on average, and 0.5 eV too high on germanium. Barriers for holes were 0.7 eV too high on average, and Al₂O₃'s and HfO₂'s on silicon 0.9 to 2.3 eV too high. Nine of the alloy channels weren't compared, SiGe among them. The channel's gap, which the barrier for electrons subtracts, is unchecked, as are the density, the permittivity and the bonds.", "properties": {}}, "caveats": ["By our own rule, a cell is partly crystallised if its cations' strongest Bragg peak is over half a perfect crystal's. Glassy ones have 0.15 to 0.4 of it, and some lie between.", "The hybrid's gaps of these glasses can miss those of real films by about 2 eV either way. Silica's is 9.9 eV against a measured 8.9 (Afanas'ev and Stesmans, 2000)."], "quench_ps": 14.1, "partly_crystallised": false, "density_g_cm3": 3.54, "optical_permittivity_zz": 2.544, "gap_ev": {"r2scan": 3.691, "hse06": 4.598, "dielectric_dependent_pbe0": 6.514, "dielectric_dependent_pbe0_with_vibrations": 6.365}, "cations": {"B": {"anions_around": 2.8, "median_bond_angstrom": 1.376}, "Ba": {"anions_around": 7.0, "median_bond_angstrom": 2.797}}, "largest_force_left_ev_angstrom": 0.055, "structure_from_learned_potential": {"lattice_angstrom": [[12.783, 0.0, 0.0], [0.0, 12.783, 0.0], [0.0, 0.0, 12.783]], "sites_fractional": [["O", 0.0242, 0.9405, 0.955], ["O", 0.6422, 0.5713, 0.6439], ["Ba", 0.9438, 0.5308, 0.3584], ["O", 0.4146, 0.0359, 0.1853], ["B", 0.5038, 0.4772, 0.269], ["B", 0.7479, 0.7733, 0.2756], ["B", 0.394, 0.5727, 0.6395], ["B", 0.1858, 0.6597, 0.1831], ["O", 0.5092, 0.3341, 0.0824], ["Ba", 0.6976, 0.281, 0.4162], ["N", 0.6082, 0.2757, 0.9296], ["B", 0.2098, 0.9454, 0.5289], ["Ba", 0.1607, 0.1184, 0.0585], ["O", 0.8115, 0.699, 0.3066], ["O", 0.8213, 0.4583, 0.8998], ["Ba", 0.0305, 0.1082, 0.656], ["B", 0.6549, 0.8852, 0.2351], ["O", 0.3341, 0.3992, 0.0521], ["N", 0.9675, 0.2085, 0.4454], ["B", 0.9946, 0.9552, 0.0624], ["O", 0.7656, 0.4694, 0.4741], ["B", 0.6906, 0.7963, 0.6284], ["O", 0.9693, 0.0533, 0.0923], ["B", 0.3001, 0.3201, 0.9716], ["O", 0.7702, 0.8735, 0.2311], ["O", 0.2561, 0.3634, 0.8876], ["B", 0.7757, 0.0406, 0.5232], ["Ba", 0.505, 0.9376, 0.5325], ["O", 0.8734, 0.6163, 0.9841], ["O", 0.463, 0.9567, 0.3426], ["O", 0.983, 0.3022, 0.6952], ["O", 0.4966, 0.2567, 0.3971], ["O", 0.4661, 0.5367, 0.7186], ["B", 0.9455, 0.1035, 0.4251], ["O", 0.0705, 0.3605, 0.382], ["O", 0.1194, 0.1916, 0.3238], ["O", 0.1658, 0.5687, 0.4257], ["O", 0.9713, 0.643, 0.5472], ["O", 0.1696, 0.0254, 0.2583], ["B", 0.8172, 0.3294, 0.2132], ["Ba", 0.7384, 0.0094, 0.7929], ["B", 0.4401, 0.3459, 0.3951], ["Ba", 0.1567, 0.7133, 0.5991], ["Ba", 0.9489, 0.2926, 0.8965], ["O", 0.4071, 0.1117, 0.6005], ["N", 0.8648, 0.0422, 0.4743], ["O", 0.657, 0.7883, 0.5354], ["O", 0.6944, 0.1077, 0.9655], ["B", 0.4241, 0.3914, 0.1107], ["O", 0.5563, 0.4609, 0.9538], ["Ba", 0.4926, 0.1114, 0.0127], ["B", 0.6924, 0.2044, 0.9134], ["Ba", 0.3276, 0.5382, 0.8817], ["O", 0.0111, 0.0428, 0.3563], ["O", 0.2241, 0.7238, 0.1092], ["O", 0.1449, 0.6285, 0.8331], ["O", 0.7168, 0.8179, 0.7201], ["B", 0.8891, 0.5386, 0.9157], ["B", 0.1008, 0.0847, 0.3099], ["O", 0.5039, 0.9714, 0.8489], ["Ba", 0.2945, 0.8586, 0.2588], ["B", 0.8231, 0.4353, 0.551], ["O", 0.293, 0.5615, 0.64], ["B", 0.9787, 0.56, 0.6086], ["O", 0.2869, 0.9536, 0.4687], ["O", 0.4997, 0.4402, 0.3722], ["O", 0.9882, 0.5279, 0.8613], ["Ba", 0.1869, 0.4016, 0.551], ["O", 0.0567, 0.5567, 0.6886], ["N", 0.896, 0.3252, 0.1291], ["O", 0.4197, 0.441, 0.2058], ["B", 0.0475, 0.2568, 0.3855], ["B", 0.3183, 0.1523, 0.6074], ["O", 0.2501, 0.6462, 0.2764], ["O", 0.3344, 0.3503, 0.408], ["B", 0.4563, 0.9156, 0.7825], ["O", 0.4676, 0.6204, 0.5719], ["O", 0.7687, 0.2212, 0.8381], ["Ba", 0.2126, 0.4323, 0.2493], ["B", 0.5598, 0.3581, 0.9822], ["B", 0.0053, 0.0187, 0.8757], ["Ba", 0.0463, 0.7183, 0.0012], ["B", 0.0639, 0.5726, 0.7981], ["B", 0.1867, 0.6549, 0.3687], ["B", 0.4927, 0.9868, 0.2427], ["O", 0.1533, 0.7543, 0.3918], ["O", 0.1334, 0.9317, 0.5896], ["O", 0.0009, 0.8708, 0.1259], ["Ba", 0.6714, 0.4083, 0.7819], ["B", 0.9176, 0.3594, 0.6417], ["O", 0.9351, 0.9974, 0.7994], ["O", 0.2273, 0.1916, 0.6036], ["B", 0.9973, 0.3214, 0.1251], ["N", 0.5963, 0.9671, 0.2019], ["N", 0.9262, 0.462, 0.5908], ["O", 0.0934, 0.6067, 0.1841], ["O", 0.3176, 0.2197, 0.9974], ["B", 0.5424, 0.5801, 0.6474], ["Ba", 0.3418, 0.135, 0.3575], ["O", 0.6375, 0.7831, 0.2809], ["O", 0.7949, 0.4233, 0.2579], ["O", 0.6895, 0.0402, 0.573], ["Ba", 0.7811, 0.0751, 0.1435], ["O", 0.4133, 0.8623, 0.7116], ["O", 0.809, 0.3397, 0.61], ["Ba", 0.9768, 0.8435, 0.3174], ["Ba", 0.7194, 0.5198, 0.0884], ["Ba", 0.6334, 0.6135, 0.4234], ["O", 0.7658, 0.2406, 0.2417], ["O", 0.0947, 0.3148, 0.1051], ["O", 0.575, 0.5434, 0.2363], ["O", 0.0615, 0.1095, 0.8759]]}, "structure_after_r2scan": {"lattice_angstrom": [[12.325, 0.089, -0.591], [0.089, 12.722, 0.458], [-0.591, 0.458, 12.164]], "sites_fractional": [["O", 0.055, 0.9321, 0.9792], ["O", 0.6589, 0.5849, 0.6093], ["Ba", 0.952, 0.5452, 0.3507], ["O", 0.3852, 0.0415, 0.1739], ["B", 0.4864, 0.4484, 0.2624], ["B", 0.7367, 0.7726, 0.227], ["B", 0.4187, 0.6227, 0.6613], ["B", 0.2021, 0.6499, 0.2028], ["O", 0.5061, 0.2971, 0.0763], ["Ba", 0.7139, 0.2805, 0.408], ["N", 0.6164, 0.2591, 0.9262], ["B", 0.1825, 0.9575, 0.5163], ["Ba", 0.1927, 0.1098, 0.0563], ["O", 0.8006, 0.6903, 0.2526], ["O", 0.8144, 0.4536, 0.8988], ["Ba", 0.0183, 0.1212, 0.662], ["B", 0.6412, 0.8942, 0.2089], ["O", 0.3303, 0.376, 0.0234], ["N", 0.941, 0.2071, 0.4482], ["B", 0.0162, 0.9499, 0.0872], ["O", 0.7576, 0.4825, 0.4377], ["B", 0.718, 0.7944, 0.5756], ["O", 0.9741, 0.0463, 0.0924], ["B", 0.3079, 0.3204, 0.9193], ["O", 0.7602, 0.8813, 0.2094], ["O", 0.2812, 0.3874, 0.8298], ["B", 0.7537, 0.0331, 0.4982], ["Ba", 0.493, 0.9118, 0.5502], ["O", 0.8562, 0.6265, 0.9541], ["O", 0.4539, 0.9556, 0.3452], ["O", 0.9918, 0.3253, 0.6981], ["O", 0.5104, 0.2598, 0.4325], ["O", 0.5114, 0.5832, 0.7329], ["B", 0.9218, 0.1078, 0.4087], ["O", 0.0614, 0.3623, 0.4287], ["O", 0.1149, 0.2023, 0.3628], ["O", 0.1678, 0.5665, 0.457], ["O", 0.9654, 0.679, 0.5447], ["O", 0.1676, 0.0567, 0.2712], ["B", 0.8411, 0.3362, 0.1901], ["Ba", 0.7411, 0.9813, 0.794], ["B", 0.4442, 0.3446, 0.4318], ["Ba", 0.163, 0.7405, 0.6395], ["Ba", 0.943, 0.2853, 0.9056], ["O", 0.4112, 0.0883, 0.6277], ["N", 0.8313, 0.0409, 0.4318], ["O", 0.7352, 0.7898, 0.4757], ["O", 0.6999, 0.0826, 0.957], ["B", 0.417, 0.3522, 0.0994], ["O", 0.5491, 0.4386, 0.9489], ["Ba", 0.4938, 0.093, 0.9944], ["B", 0.6955, 0.1835, 0.9027], ["Ba", 0.351, 0.5588, 0.9043], ["O", 0.9912, 0.0601, 0.3388], ["O", 0.2408, 0.707, 0.1189], ["O", 0.1447, 0.6332, 0.8575], ["O", 0.6855, 0.8127, 0.6678], ["B", 0.88, 0.5389, 0.9063], ["B", 0.0913, 0.1052, 0.3197], ["O", 0.5115, 0.9302, 0.8486], ["Ba", 0.2555, 0.8659, 0.2594], ["B", 0.8113, 0.4605, 0.5351], ["O", 0.3178, 0.6028, 0.6742], ["B", 0.9733, 0.5886, 0.6066], ["O", 0.2765, 0.9578, 0.4855], ["O", 0.4802, 0.4423, 0.3769], ["O", 0.9863, 0.5243, 0.8677], ["Ba", 0.2009, 0.4068, 0.6166], ["O", 0.0582, 0.5734, 0.6957], ["N", 0.928, 0.2794, 0.1422], ["O", 0.4097, 0.383, 0.2062], ["B", 0.0347, 0.2617, 0.4149], ["B", 0.3208, 0.1314, 0.6377], ["O", 0.2611, 0.6509, 0.3111], ["O", 0.343, 0.3433, 0.466], ["B", 0.4375, 0.8803, 0.7979], ["O", 0.4764, 0.6751, 0.5764], ["O", 0.7657, 0.2038, 0.8215], ["Ba", 0.2132, 0.4248, 0.2976], ["B", 0.5606, 0.3333, 0.9796], ["B", 0.0167, 0.004, 0.8862], ["Ba", 0.038, 0.7168, 0.0174], ["B", 0.0635, 0.5772, 0.8116], ["B", 0.1924, 0.6563, 0.4007], ["B", 0.4731, 0.9917, 0.2384], ["O", 0.1565, 0.7558, 0.4176], ["O", 0.0906, 0.9486, 0.5526], ["O", 0.0355, 0.8692, 0.1664], ["Ba", 0.6564, 0.3993, 0.7668], ["B", 0.9169, 0.3872, 0.6422], ["O", 0.9457, 0.9691, 0.8052], ["O", 0.2268, 0.1718, 0.6374], ["B", 0.0333, 0.2882, 0.1453], ["N", 0.5788, 0.983, 0.1972], ["N", 0.9133, 0.4946, 0.5892], ["O", 0.1077, 0.5941, 0.1989], ["O", 0.316, 0.2153, 0.932], ["B", 0.5682, 0.6169, 0.6399], ["Ba", 0.3467, 0.1414, 0.3728], ["O", 0.6209, 0.7821, 0.221], ["O", 0.8525, 0.4398, 0.2083], ["O", 0.6796, 0.0279, 0.5632], ["Ba", 0.7958, 0.094, 0.1582], ["O", 0.3684, 0.8313, 0.7392], ["O", 0.8046, 0.3624, 0.6036], ["Ba", 0.9448, 0.8456, 0.3742], ["Ba", 0.7074, 0.5323, 0.0745], ["Ba", 0.609, 0.6238, 0.3868], ["O", 0.7498, 0.2823, 0.2106], ["O", 0.1341, 0.2918, 0.1316], ["O", 0.5503, 0.5148, 0.213], ["O", 0.0588, 0.1028, 0.8772]]}, "run_times": ["r²SCAN and HSE06 on the channel's crystal in our DFT code (8 atoms): 26 s on 16 vCPUs (Intel Xeon).", "melt, quench and vibrations of the glass with PET-MAD, 6 runs (112 atoms): 2,874 to 3,070 s each on 4 vCPUs (AMD EPYC).", "r²SCAN relaxation of the glass in our DFT code, 6 runs (112 atoms): 888 to 1,437 s each on 16 vCPUs (Intel Xeon).", "levels of the glass in our DFT code, once with HSE06 and twice with dielectric-dependent PBE0, 6 runs (112 atoms): 399 to 1,462 s each on 16 vCPUs (Intel Xeon).", "melt and quench of the insulator on the channel with PET-MAD, 10 runs (233 atoms): 581 to 1,545 s each on 16 vCPUs (AMD EPYC, Intel Xeon).", "r²SCAN relaxation of the stack in our DFT code, 10 runs (233 atoms): 150 to 557 s each on 16 vCPUs (AMD EPYC, Intel Xeon)."]}